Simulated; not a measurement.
{"formula": "RbH2I3O9", "space_group": "P1", "property": "surface energy and band edges", "of": {"face": "(1 0 0)", "terminations": ["half a plane of H, with H at 0.28 Å and O at 0.39 Å beneath it as cut", "half a plane of H, with O at 0.18 Å beneath it as cut"]}, "method": {"name": "r²SCAN on a slab", "program": "dft"}, "notes": ["The cut leaves half of one plane on each side, and a face that ends in a whole plane can have very different values.", "The slab's two sides differ, so its energy and stress are their means, and any pair of numbers is in the order of the terminations.", "The slab is bare and stoichiometric. A learned potential (PET-OMat) chose its cut.", "The values leave out spin–orbit coupling.", "The remaining notes are on the crystal's structure and ground state.", "The gap in r²SCAN is typically 20 to 30% too narrow, by our tests."], "caution": "Some of these results are doubtful; see the notes after them.", "structure": {"cell": {"a": 7.482, "b": 7.591, "c": 8.245, "alpha": 77.96, "beta": 85.04, "gamma": 82.76}, "sites": [["Rb", "1a", 0, 0, 0], ["Rb", "1a", 0.2767, 0.63, 0.3044], ["H", "1a", 0.1271, 0.8703, 0.6398], ["H", "1a", 0.1652, 0.3113, 0.6815], ["H", "1a", 0.5654, 0.2275, 0.4782], ["H", "1a", 0.7156, 0.4057, 0.8189], ["I", "1a", 0.2992, 0.5148, 0.8151], ["I", "1a", 0.4918, 0.1343, 0.2321], ["I", "1a", 0.5409, 0.9434, 0.8007], ["I", "1a", 0.7482, 0.6876, 0.4878], ["I", "1a", 0.7844, 0.5016, 0.0652], ["I", "1a", 0.9771, 0.1483, 0.4664], ["O", "1a", 0.0022, 0.5773, 0.0563], ["O", "1a", 0.0472, 0.355, 0.5002], ["O", "1a", 0.1034, 0.0015, 0.6488], ["O", "1a", 0.1792, 0.6534, 0.6457], ["O", "1a", 0.2297, 0.287, 0.7861], ["O", "1a", 0.2734, 0.0584, 0.2426], ["O", "1a", 0.3763, 0.7886, 0.9009], ["O", "1a", 0.4482, 0.2426, 0.4249], ["O", "1a", 0.4534, 0.3532, 0.0944], ["O", "1a", 0.5212, 0.4798, 0.7162], ["O", "1a", 0.5509, 0.851, 0.4999], ["O", "1a", 0.5955, 0.0179, 0.985], ["O", "1a", 0.6788, 0.6124, 0.308], ["O", "1a", 0.7409, 0.7832, 0.7954], ["O", "1a", 0.7581, 0.1626, 0.5759], ["O", "1a", 0.8251, 0.2812, 0.2043], ["O", "1a", 0.8308, 0.3875, 0.8754], ["O", "1a", 0.9103, 0.8381, 0.3819]], "relaxed_in": "r²SCAN", "starting_structure": "a measured one from the Crystallography Open Database", "slab": {"atoms": 180, "thickness_A": 22.2, "surface_cell": {"a": 8.24, "b": 15.18, "gamma": 102.0}}}, "values": {"mean_surface_energy_J_per_m2": null, "ionisation_energy_eV": null, "electron_affinity_eV": null}, "ground_state": {"method": "r²SCAN", "program": "dft", "energy_above_hull_meV_per_atom": 0, "magnetic_order": "none"}, "notes_on_the_results": {"notes": ["As cut, the slab has an electric field inside, from a polar cut or from charge that passes between its sides, and it wasn't relaxed. Another termination of this face needn't have one. Such a field tilts a slab's levels, and makes its energy depend on its thickness. So its figures are unreliable, and none is given as a value.", "The cut breaks 9.8 Rb–O (2.99 to 3.19 Å) and 0.8 H–O (1.01 Å) bonds per nm², besides 2.5 H–O (1.63 to 1.75 Å) contacts, for the two new faces together."], "on_the_method": {"known_error": "None applies, since it gives no value."}}, "run_times": {"this_property": ["The learned potential PET-OMat, first guess at the structure, which DFT may not use (30 atoms): 16 s on 4 vCPUs (AMD EPYC).", "The learned potential PET-OMat, screening and relaxations of candidate slabs, 6 runs: from 3.6 min (at most 128 atoms, 1 face) to 21 min (at most 128 atoms, 13 faces) on 16 vCPUs (AMD EPYC), summing to 50 min.", "r²SCAN single point, 27 runs: from 10 s (30 atoms, 3×3×3 k-mesh) to 11 min (180 atoms, 28 k-points, cell with vacuum) on 16 vCPUs, summing to 52 min.", "r²SCAN relaxation in a fixed cell, 4 runs (9 k-points, cell with vacuum): from 57 s (60 atoms, 10 steps) to 2.3 min (90 atoms, 11 steps) on 16 vCPUs (AMD EPYC), summing to 7.3 min.", "r²SCAN single point with band energies, 3 runs: from 11 s (30 atoms, 3×3×3 k-mesh, bands at 1 k-point) to 1.7 min (90 atoms, 9 k-points, bands at 20 k-points, cell with vacuum) on 16 vCPUs (AMD EPYC), summing to 3.3 min.", "r²SCAN single point with band energies (30 atoms, 18 k-points, bands at 1 k-point): 25 s on 4 vCPUs (AMD EPYC).", "HSE06 single point with band energies (30 atoms, 18 k-points, bands at 4 k-points): 58 s on 16 vCPUs (AMD EPYC).", "HSE06 single point, 2 runs (60 atoms, 4 k-points, cell with vacuum): 47 to 62 s each on 16 vCPUs (AMD EPYC).", "Together these used 31 vCPU-hours.", "These runs were for 10 cuts of its faces together."]}}